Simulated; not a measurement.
{"formula": "Na3PaPu2Te6", "space_group": "C2/m", "property": "relaxed structure and formation energy", "method": {"name": "r²SCAN+rVV10", "program": "dft", "known_error": "On compounds of Pa to Cm in our tests, with or without rVV10, it missed over 50 measured formation enthalpies by 0.07 to 0.08 eV per atom and 147 volumes by 2.2% on average."}, "notes": ["A learned potential took the relaxation's first steps, and DFT finished it. No distortion of lower symmetry was looked for, except any that an order of spins or orbitals brings, so the crystal may be unstable against one.", "The values with spin–orbit coupling rest on a further run, with no atom moved and the spins started along c. All the others leave it out. With Pa to Cm we haven't tested the coupling's effect on the formation energy against measurement, and it can differ much between functionals and between programs.", "The hull is built from a list of measured and predicted phases of these elements, in the same method. Most of those were relaxed by a learned potential and then loosely by DFT, which in a few left the potential's cell as it was.", "In our tests the cohesive energies of Th to Cm missed by up to 1 eV per atom.", "The density takes Pu's mass number as 244.", "A label such as Na1 counts that element's sites, in the structure's order.", "The formation energy is relative to bcc Na, tetragonal Pa, distorted δ-Pu (not its usual form, antiferromagnetic in r²SCAN+rVV10, unlike the real metal) and trigonal Te.", "Our list of phases has no other structure of this formula, so none was compared.", "Few compounds of Pa have been made, so a missing competing phase is likelier than usual.", "A partly filled 5f shell has several states in r²SCAN, and a calculation can end in one that is up to 0.1 eV per atom above the lowest, with another gap and another ranking of the magnetic orders. In our tests, r²SCAN's volumes for metals with moments on uranium, plutonium or americium ran from 6% too small to 15% too large.", "The moments on protactinium and plutonium are the spins alone, without the orbital moment, which opposes the spin and is usually as large or larger. The real moments on protactinium and plutonium, and their order, may be quite different, and in many such metals they vanish. With five 5f electrons plutonium's real moment is about 1 μB at most, and with six it is zero, so a larger spin here doesn't mean a larger real moment.", "Protactinium and plutonium have no stable isotopes, so this crystal is radioactive.", "r²SCAN+rVV10 can give a metal moments that are too large, or that the real one lacks, and can choose the wrong order."], "caution": "Some of these results are doubtful; see the notes after them.", "structure": {"cell": {"a": 7.8, "b": 13.552, "c": 7.834, "beta": 109.5}, "sites": [["Na", "2a", 0, 0, 0], ["Na", "4g", 0, 0.3316, 0], ["Pa", "2d", 0, 0.5, 0.5], ["Pu", "4h", 0, 0.1669, 0.5], ["Te", "4i", 0.2532, 0, 0.7398], ["Te", "8j", 0.2432, 0.337, 0.7412]], "relaxed_in": "r²SCAN+rVV10", "before_relaxation": {"source": "a calculated one from the Alexandria database", "space_group": "C2/m", "cell": {"a": 7.76, "b": 13.441, "c": 7.964, "beta": 108.97}, "sites": [["Na", "2a", 0, 0, 0], ["Na", "4g", 0, 0.3315, 0], ["Pa", "2d", 0, 0.5, 0.5], ["Pu", "4h", 0, 0.1666, 0.5], ["Te", "4i", 0.2529, 0, 0.7351], ["Te", "8j", 0.2414, 0.3371, 0.7358]]}}, "values": {"formation_energy_eV_per_atom": -1.289, "energy_above_hull_meV_per_atom": 0, "cohesive_energy_eV_per_atom": 4.01, "band_gap_eV": 0.0, "states_at_fermi_level_per_eV_per_atom": 0.74, "unenhanced_sommerfeld_coefficient_mJ_per_K2_per_mol_of_atoms": 1.75, "density_g_per_cm3": 6.61, "volume_Å3_per_atom": 32.53, "magnetic_order": "ferromagnetic", "kind_of_order_is_decided_in_this_method": true, "net_moment_μB_per_formula_unit": 12.0, "formation_energy_with_spin_orbit_eV_per_atom": -1.269, "band_gap_with_spin_orbit_eV": 0.0, "states_at_fermi_level_with_spin_orbit_per_eV_per_atom": 0.73, "dimensions_of_bonding": 3, "is_polar": false, "nearest_neighbours_Å": {"Pa–Te": 3.11, "Pu–Te": 3.17, "Na–Te": 3.21}, "neighbours": {"Na1": "6 Te (4 at 3.21 and 2 at 3.28 Å) [NaTe₆ octahedron]", "Na2": "6 Te (2 at 3.21, 2 at 3.23 and 2 at 3.26 Å) [NaTe₆ octahedron]", "Pa": "6 Te at 3.11 Å [PaTe₆ octahedron]", "Pu": "6 Te (2 at 3.17 and 4 at 3.18 Å) [PuTe₆ octahedron]", "Te1": "1 Pa at 3.11 Å, 2 Pu at 3.17 Å and 3 Na (2 at 3.23 and 1 at 3.28 Å)", "Te2": "1 Pa at 3.11 Å, 2 Pu at 3.18 Å and 3 Na (2 at 3.21 and 1 at 3.26 Å)"}, "lowest_mixture_of_other_formulas": [{"formula": "Na2PaTe3", "space_group": "C2/m", "share_of_atoms": 0.5, "formation_energy_eV_per_atom": -1.164, "structure_is_from": "Alexandria"}, {"formula": "NaPu2Te3", "space_group": "Immm", "share_of_atoms": 0.5, "formation_energy_eV_per_atom": -1.407, "structure_is_from": "Alexandria"}], "energy_above_that_mixture_meV_per_atom": -4}, "notes_on_the_results": {"notes": ["The states at the Fermi level are averaged over about 0.1 eV. Its bands overlap so little that this average may be what gives it most of them, so they and the Sommerfeld coefficient are only rough.", "Through its 6 Te, each Na shares edges with 6 Na, 2 Pa and 4 Pu, and corners with 2 Pa and 4 Pu. Through its 6 Te, Pa shares edges with 6 Na and 6 Pu, and corners with 6 Na. Through its 6 Te, Pu shares edges with 6 Na, 3 Pa and 3 Pu, and corners with 6 Na.", "Any gap is under 0.05 eV, as the valence and conduction bands touch or nearly do. DFT can miss strong correlation in the 5f bands of protactinium and plutonium, so the real states at the Fermi level may be quite different."]}, "run_times": {"relaxation_and_ground_state": ["The learned potential PET-OMat, first guess at the structure, which DFT may not use (12 atoms): 9 s on 4 vCPUs (Intel Xeon).", "r²SCAN+rVV10 single point (12 atoms, 3×3×3 k-mesh, spin-polarised): 7.6 min on 4 vCPUs (Intel Xeon).", "r²SCAN+rVV10 single point, 21 runs (spin-polarised): from 36 s (12 atoms, 144 k-points, light settings) to 36 min (24 atoms, 64 k-points, light settings) on 16 vCPUs, summing to 94 min.", "r²SCAN+rVV10 single point, 4 runs (spin-polarised): from 6.9 min (24 atoms, 192 k-points) to 2.1 h (48 atoms, 96 k-points) on 32 vCPUs, summing to 3.5 h.", "r²SCAN+rVV10 relaxation, 2 runs (spin-polarised): 7.0 min (12 atoms, 96 k-points, 6 steps) and 11 min (24 atoms, 48 k-points, 5 steps) on 16 vCPUs (Intel Xeon).", "r²SCAN+rVV10 relaxation, 2 runs (spin-polarised): 81 min (24 atoms, 192 k-points, 4 steps) and 2.6 h (48 atoms, 30 k-points, 5 steps) on 32 vCPUs (Intel Xeon).", "r²SCAN+rVV10 single point, with its SCF unconverged (24 atoms, 64 k-points, spin-polarised, light settings): 4.7 min on 16 vCPUs (AMD EPYC).", "r²SCAN+rVV10 single point, with its SCF unconverged (48 atoms, 96 k-points, spin-polarised): 20 min on 32 vCPUs (Intel Xeon).", "r²SCAN+rVV10 relaxation, with its SCF unconverged, 2 runs (spin-polarised): 11 min (48 atoms, 30 k-points) and 16 min (24 atoms, 192 k-points) on 16 vCPUs.", "r²SCAN+rVV10 single point with band energies, 2 runs (12 atoms, 384 k-points, spin-polarised): 4.7 min (bands at 39 k-points) and 6.3 min (bands at 189 k-points) on 16 vCPUs (Intel Xeon).", "r²SCAN+rVV10 single point with density of states (12 atoms, 60 k-points, 480-point k-mesh for the density of states, spin-polarised): 7.0 min on 16 vCPUs (Intel Xeon).", "r²SCAN+rVV10+SOC single point with density of states (12 atoms, 60 k-points, 480-point k-mesh for the density of states): 28 min on 16 vCPUs (Intel Xeon).", "Together these used 301 vCPU-hours."]}}